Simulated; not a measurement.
{"formula": "Sc2NiPtGa4", "space_group": "Amm2", "property": "Bader charges", "method": {"name": "r²SCAN, with Bader's analysis of the density", "program": "our DFT code", "known_error": "In our tests on over 100 crystals, our DFT code's and VASP's mean charges of an element differed by 0.01 e in the median, and by about 0.3 e at most, in perchlorates, where our DFT code's match a calculation with all the electrons."}, "notes": ["Sites are numbered by element in the order of the structure's list, and are given only where an element's atoms differ by 0.05 e or more.", "A Bader charge is not an oxidation state: in a salt it's usually smaller, and in an alloy it also counts how the atoms share the space.", "Our own script averages the atoms' charges, and gives any maximum of the density on a bond between two like atoms of a non-metal or metalloid to those atoms.", "Electrons between the atoms, as in an electride, count as an atom's unless the density has a maximum there.", "The values leave out spin–orbit coupling."], "values": {"mean_charges_e": {"Sc": 1.58, "Ni": -0.89, "Pt": -1.75, "Ga": -0.13}, "charges_of_unlike_sites_e": {"Sc1": 1.55, "Sc2": 1.61, "Ga1": -0.21, "Ga2": -0.05}, "mean_basin_volumes_Å3": {"Sc": 11.3, "Ni": 16.2, "Pt": 23.8, "Ga": 16.6}}, "structure": {"cell": {"a": 6.49, "b": 4.125, "c": 9.645}, "sites": [["Sc", "2a", 0, 0, 0], ["Sc", "2b", 0.5, 0, 0.1591], ["Ni", "2a", 0, 0, 0.2813], ["Pt", "2b", 0.5, 0, 0.8728], ["Ga", "4c", 0.1919, 0, 0.7094], ["Ga", "4c", 0.2887, 0, 0.4432]], "relaxed_in": "r²SCAN", "starting_structure": "a calculated one from the Open Quantum Materials Database"}, "ground_state": {"method": "r²SCAN", "program": "our DFT code", "energy_above_hull_meV_per_atom": 11, "magnetic_order": "none"}, "run_times": {"this_property": ["Our DFT code, r²SCAN single point with Bader charges (8 atoms, 750 k-points): 55 s on 4 vCPUs (AMD EPYC)."]}}